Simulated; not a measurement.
{"formula": "CuBeGaSe3", "space_group": "Cm", "property": "point defect", "of": {"defect": "Mg on Cu's site"}, "method": {"name": "r²SCAN supercell at one k-point, searched from several starting structures in PBEsol, corrected for its size, and set against HSE06's band edges", "program": "VASP 6.6.1, with our DFT code for the band edges and the permittivity, and pydefect 0.10.1 for the correction"}, "notes": ["Charges from +1 to −1 were calculated, in a supercell of 54 atoms whose images lie 11.5 Å apart. There, at one mean-value k-point, away from Γ, VASP relaxed eleven defect structures with PBEsol, and then, with r²SCAN, the best at each charge that the defect held. A relaxation stops, often at its first step in the second functional, once it is predicted to gain under 4 meV more in the first or 8 meV in the second, and that gain is counted. One that runs out of steps may have up to 50 meV left. The size correction (after Kumagai and Oba) uses a static permittivity of 9.7 to 10.3 by axis.", "This Mg has its usual valence at a charge of +1, so at −1 the last electrons may be trapped on the host's atoms beside it, or lie in its own 3s shell. Only the nearest neighbours are listed, so longer bonds may be left out.", "The remaining notes are on the crystal's structure and ground state.", "r²SCAN puts Cu's and Ag's filled d levels too high, so such a compound's gap is typically 0.6 to 1.1 eV too narrow, and can close."], "caution": "Some of these results are doubtful; see the notes after them.", "values": {"host_band_gap_eV": 1.79, "stable_charges": [1, -1], "transition_levels": [{"charges": "+1/-1", "above_valence_band_eV": 1.59, "below_conduction_band_eV": 0.2}], "formation_energy_with_fermi_level_at_valence_band_top_eV": {"+1": -0.07, "-1": 3.11}, "formation_energy_with_fermi_level_in_mid_gap_eV": 0.82, "growth_for_these_energies": {"favours_the_defect": "most", "chemical_potentials_from_elements_at_0_K_eV": {"Mg": -2.03, "Cu": 0.0}, "in_equilibrium_with": ["the phases into which the crystal would decompose, in its place", "solid CuGaSe₂ from the Materials Project", "solid GaSe from the Materials Project", "solid MgSe from the Materials Project"]}}, "structure": {"cell": {"a": 12.736, "b": 3.841, "c": 5.482, "beta": 115.42}, "sites": [["Cu", "2a", 0, 0, 0], ["Be", "2a", 0.3395, 0, 0.3417], ["Ga", "2a", 0.6694, 0, 0.6829], ["Se", "2a", 0.1771, 0, 0.4139], ["Se", "2a", 0.4933, 0, 0.7338], ["Se", "2a", 0.8373, 0, 0.1153]], "relaxed_in": "r²SCAN", "starting_structure": "a calculated one, made by putting other elements into a structure from the Materials Project or the Crystallography Open Database and relaxing it with the learned potential PET-OMat"}, "ground_state": {"method": "r²SCAN", "program": "our DFT code", "energy_above_hull_meV_per_atom": 27, "magnetic_order": "none"}, "notes_on_the_results": {"notes": ["Aligned by the mean electrostatic potential, HSE06's valence-band top lies 0.58 eV below r²SCAN's, and its conduction-band bottom 0.18 eV above r²SCAN's, whose gap is 1.03 eV with the supercell's settings. Unless it is said below, a deep level stays put while those edges move, so its depth changes by that edge's shift.", "The level (+1/−1) takes more than one electron at once (negative U), and there the charge 0 lies 0.17 eV higher with its electron self-trapped (and its self-interaction taken out).", "At a charge of +1, it has 4 Se at 2.47 to 2.53 Å, where Cu had 4 Se at 2.39 to 2.42 Å. At a charge of −1, it has 4 Se at 2.49 to 2.60 Å, where Cu had 4 Se at 2.39 to 2.42 Å, and 2 Ga atoms have moved 0.8 Å towards the defect's site.", "These energies put the crystal 27 meV per atom above its competing phases of other formulas, which is within the functional's error, so it is taken as level with them, which narrows the chemical potentials' range or fixes them.", "At a charge of −1 the extra electrons spread widely from each of the search's usual starting structures that settled in PBEsol, whose conduction band lies too low. So four distorted starting structures were relaxed again at a k-point where that band lies 0.42 eV higher. The lowest structure that kept those electrons localised was relaxed in r²SCAN at the usual k-point, and kept them there too.", "These further numbers aren't settled. The distortion that traps the electron costs 0.51 eV, so that its light would peak at 1.25 eV.", "With the Fermi level at the valence-band top, the formation energy is 1.69 eV at a charge of 0. By these runs that charge is never stable.", "With the Fermi level less than 0.07 eV above the valence-band top its energy is below zero, so it would form until it had pushed the Fermi level back."], "on_the_method": {"known_error": "Twenty donors' levels were 0.15 eV from measured ones on average, but the seven deeper than 0.1 eV were 0.4 off and the worst 1.4; formation energies were 0.5 eV off for Schottky and Frenkel pairs, nearly all in halides, and a like calculation of neutral oxygen vacancies was 0.8 eV off."}}, "run_times": {"this_property": ["Our DFT code, r²SCAN single point (6 atoms, 72 k-points): 5 s on 4 vCPUs (AMD EPYC 9R45).", "Our DFT code, HSE06 single point with band energies (6 atoms, 135 k-points, bands at 4 k-points): 91 s on 16 vCPUs (AMD EPYC).", "Our DFT code, r²SCAN single point with band energies (6 atoms, 144 k-points, bands at 4 k-points): 9 s on 4 vCPUs (AMD EPYC).", "Our DFT code, r²SCAN DFPT Γ-point phonons, permittivity and Born charges with their ground state (6 atoms, 192 k-points, 1,296-point k-mesh for the density and further k-points of its own for the field's response): 2.0 min on 16 vCPUs (AMD EPYC).", "pydefect, finite-size charge corrections, 19 runs: 2 s each on 4 vCPUs, summing to 38 s.", "Its runs, timed or not, include those on the perfect crystal, and any on an element, but not those behind its hull of competing phases."]}}